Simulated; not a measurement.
{"material": "amorphous Al₅₅Si₃₈Y₇ oxynitride with 18% N", "family": "amorphous high-κ oxides", "design": {"base": "Al", "second": "Y", "second_percent": 7, "third": "Si", "third_percent": 38, "fourth": null, "fourth_percent": 0, "nitrogen": 18}, "nominal_atomic_percent": {"Al": 21.56, "N": 10.94, "O": 49.85, "Si": 14.9, "Y": 2.74}, "method": "One cell of this glass, which learned potentials quenched from the melt and DFT then relaxed. One cell's values scatter about the glass's. Springs kept the hot anions from pairing. So fast a quench leaves more disorder than a real glass has, and the composition may really crystallise or unmix. VASP then calculated the cells in r²SCAN+rVV10 at one k-point, without spin. A cell counts as relaxed if no force is over 0.15 eV/Å. A learned potential proposes how the ions follow a strain or a field, and directions in which it slides are pinned. That can leave one cell's modulus a fifth too high. The moduli are Voigt's averages, an upper bound. Neighbours are counted within 1.32 times the cation's usual distance to its three nearest anions, and their means are over the cations. The mean bond length averages each kind of bond's median. The formation energy is from the elements' crystals and molecules, whose runs had their own cutoff and k-meshes, with no correction. The electrons' responses are plain r²SCAN's. The spectrum is of independent electrons on a finer mesh, with the empty bands raised by HSE06's shift. Tauc's line is fitted where α is 30,000 to 200,000 per cm, and no gap is given where it ends well below the cells' lowest transitions. The index is at 633 nm, from ε∞ in a finite field, with that spectrum's dispersion.", "check_against_measurements": {"summary": "Against measurements on dense films and bulk glasses of oxides and oxynitrides, this method's mean error, and its root-mean-square error in a change, were: density 1% low and 5% (45 cases); Young's modulus 18% low and 21% (29 cases); index 1% high and 3% (34 cases); dielectric constant κ 3% low and 37% (76 cases); Tauc gap 13% low and 23% (31 cases, and 1 with no value). Over amorphous materials of all sorts, they were 1% high and 2% for 50 bond lengths, and 1% high and 13% for 53 coordination numbers. No formation energy or thermal conductivity was compared.", "properties": {"density": {"bar": "met", "least_change_taken_as_resolved": "12%"}, "Young's modulus": {"bar": "missed, with an error in a change of 21% (23% among films), against a bar of 11% and 64% for predicting no change", "least_change_taken_as_resolved": "26%"}, "refractive index": {"bar": "missed, with an error in a change of 4.1% among films, against a bar of 3.5% and 19% for predicting no change", "least_change_taken_as_resolved": "7%"}, "dielectric constant κ": {"bar": "missed, with an error in a change of 37% (45% among films), against a bar of 15% and 90% for predicting no change", "least_change_taken_as_resolved": "57%"}, "Tauc gap": {"bar": "missed, with an error in a change of 23%, against a bar of 9% and 39% for predicting no change", "least_change_taken_as_resolved": "26%"}, "mean bond length": {"bar": "missed, with an error in a change of 2.7% among films, against a bar of 2% and 22% for predicting no change", "least_change_taken_as_resolved": "4%"}, "mean coordination number": {"bar": "missed, with an error in a change of 13% (15% among films), against a bar of 10% and 69% for predicting no change", "least_change_taken_as_resolved": "17%"}}}, "atoms_in_the_cell": {"Al": 21, "N": 11, "O": 48, "Si": 15, "Y": 2}, "density_g_per_cm3": 3.069, "youngs_modulus_gpa": 145.467, "mean_coordination": 4.263, "mean_bond_length_angstrom": 1.803, "formation_energy_ev_per_atom": -2.737, "static_dielectric_constant": 7.505, "refractive_index": 1.727, "tauc_gap_ev": 5.214, "bulk_modulus_gpa": 106.07, "shear_modulus_gpa": 57.206, "electronic_dielectric_constant": 2.926, "hse06_gap_between_levels_at_gamma_ev": 4.096, "failures": [], "structure_from_the_learned_potential": {"cubic_cell_side_angstrom": 10.409, "positions_angstrom": {"Al": [[2.552, 0.887, 4.479], [8.035, 4.872, 1.734], [0.421, 5.408, 0.143], [5.871, 8.593, 8.454], [8.18, 4.009, 4.99], [4.453, 3.477, 9.951], [1.777, 2.101, 8.733], [2.647, 9.497, 8.846], [7.189, 0.047, 7.193], [8.293, 6.846, 9.791], [0.231, 8.6, 4.616], [5.205, 0.147, 4.571], [0.479, 5.887, 4.259], [8.252, 1.511, 1.787], [8.305, 0.479, 4.661], [4.35, 1.007, 7.416], [2.029, 4.839, 8.08], [4.525, 9.041, 0.586], [4.294, 7.607, 3.923], [9.425, 1.569, 9.014], [10.088, 0.228, 7.058]], "N": [[9.565, 9.792, 5.486], [7.729, 7.834, 2.673], [1.45, 2.332, 4.509], [3.766, 0.212, 5.784], [8.618, 3.246, 9.107], [0.331, 4.938, 8.748], [7.496, 3.151, 1.428], [7.668, 0.263, 2.953], [9.166, 6.156, 0.909], [3.619, 7.728, 5.594], [7.75, 5.11, 3.523]], "O": [[6.703, 0.388, 5.486], [0.606, 1.84, 10.151], [5.504, 6.395, 3.664], [9.648, 8.87, 0.981], [3.691, 5.036, 1.944], [2.089, 1.856, 1.891], [2.975, 7.529, 2.8], [6.442, 5.533, 1.199], [6.563, 7.395, 9.847], [9.677, 7.704, 9.111], [4.815, 2.618, 7.07], [2.898, 6.301, 7.808], [3.022, 0.848, 8.59], [4.025, 1.029, 3.367], [8.908, 2.228, 4.643], [5.461, 9.081, 3.596], [8.958, 4.514, 6.507], [0.508, 1.688, 7.624], [10.063, 4.293, 4.054], [8.205, 1.185, 0.015], [2.146, 3.813, 6.654], [7.538, 8.851, 7.79], [9.952, 10.173, 8.874], [0.227, 7.079, 5.543], [10.397, 7.406, 3.145], [8.522, 1.09, 7.409], [0.588, 4.046, 1.247], [6.431, 3.489, 5.115], [5.652, 0.01, 7.981], [4.743, 5.206, 6.272], [8.132, 5.785, 8.445], [4.239, 8.878, 9.281], [3.928, 3.391, 4.693], [3.571, 10.381, 1.029], [4.827, 5.156, 9.636], [1.522, 9.024, 10.041], [5.404, 7.301, 7.472], [2.799, 3.483, 9.202], [1.798, 9.586, 4.589], [6.119, 9.454, 1.083], [5.926, 2.627, 9.528], [1.898, 9.226, 7.242], [4.38, 7.231, 0.808], [2.035, 5.156, 4.35], [4.454, 2.62, 1.207], [7.459, 7.203, 5.285], [1.753, 6.402, 0.668], [10.035, 1.979, 2.374]], "Si": [[7.398, 2.707, 10.14], [7.134, 6.643, 3.843], [9.171, 4.51, 8.16], [10.352, 8.958, 9.878], [2.812, 9.142, 5.911], [9.262, 7.574, 1.928], [3.041, 6.443, 1.6], [0.786, 2.49, 1.212], [5.045, 3.685, 5.924], [3.623, 1.365, 1.764], [5.544, 6.259, 0.09], [10.327, 2.695, 3.933], [2.332, 3.756, 5.072], [4.138, 6.612, 6.839], [6.823, 9.281, 2.504]], "Y": [[5.432, 4.192, 2.836], [8.795, 7.294, 6.851]]}}, "structure_relaxed_by_dft": {"cubic_cell_side_angstrom": 10.414, "positions_angstrom": {"Al": [[2.557, 0.893, 4.481], [8.036, 4.874, 1.731], [0.416, 5.413, 0.141], [5.876, 8.596, 8.463], [8.183, 4.022, 4.992], [4.456, 3.471, 9.952], [1.773, 2.091, 8.755], [2.651, 9.493, 8.857], [7.191, 0.034, 7.194], [8.286, 6.853, 9.801], [0.24, 8.617, 4.622], [5.213, 0.158, 4.569], [0.483, 5.904, 4.266], [8.257, 1.512, 1.787], [8.307, 0.499, 4.663], [4.356, 1.014, 7.432], [2.027, 4.836, 8.092], [4.535, 9.042, 0.586], [4.303, 7.618, 3.918], [9.429, 1.556, 9.026], [10.082, 0.248, 7.05]], "N": [[9.586, 9.832, 5.469], [7.739, 7.841, 2.681], [1.454, 2.345, 4.51], [3.774, 0.217, 5.791], [8.618, 3.234, 9.106], [0.325, 4.942, 8.751], [7.503, 3.152, 1.422], [7.667, 0.273, 2.96], [9.173, 6.162, 0.912], [3.619, 7.724, 5.589], [7.748, 5.109, 3.517]], "O": [[6.709, 0.386, 5.491], [0.6, 1.828, 10.163], [5.509, 6.405, 3.66], [9.652, 8.878, 0.984], [3.69, 5.041, 1.942], [2.092, 1.848, 1.889], [2.981, 7.546, 2.793], [6.449, 5.542, 1.192], [6.561, 7.404, 9.85], [9.678, 7.7, 9.121], [4.813, 2.624, 7.077], [2.893, 6.299, 7.812], [3.02, 0.841, 8.598], [4.04, 1.036, 3.368], [8.905, 2.244, 4.643], [5.467, 9.09, 3.604], [8.958, 4.534, 6.512], [0.498, 1.697, 7.642], [10.068, 4.311, 4.059], [8.211, 1.175, 0.018], [2.148, 3.826, 6.66], [7.544, 8.842, 7.787], [9.961, 10.17, 8.87], [0.23, 7.097, 5.551], [10.403, 7.409, 3.152], [8.515, 1.083, 7.427], [0.589, 4.044, 1.233], [6.439, 3.495, 5.117], [5.653, 10.414, 7.981], [4.748, 5.214, 6.264], [8.127, 5.772, 8.471], [4.242, 8.879, 9.288], [3.929, 3.394, 4.697], [3.58, 10.383, 1.029], [4.837, 5.146, 9.631], [1.521, 9.026, 10.051], [5.397, 7.308, 7.48], [2.794, 3.478, 9.213], [1.813, 9.59, 4.587], [6.128, 9.454, 1.083], [5.924, 2.609, 9.534], [1.92, 9.221, 7.251], [4.376, 7.231, 0.794], [2.04, 5.172, 4.349], [4.454, 2.625, 1.204], [7.479, 7.191, 5.292], [1.747, 6.409, 0.664], [10.042, 1.984, 2.382]], "Si": [[7.401, 2.701, 10.142], [7.141, 6.644, 3.845], [9.174, 4.504, 8.17], [10.355, 8.96, 9.882], [2.829, 9.147, 5.915], [9.268, 7.578, 1.934], [3.038, 6.452, 1.597], [0.787, 2.487, 1.218], [5.05, 3.69, 5.928], [3.631, 1.364, 1.764], [5.542, 6.259, 0.082], [10.333, 2.711, 3.943], [2.331, 3.767, 5.074], [4.134, 6.617, 6.839], [6.83, 9.289, 2.51]], "Y": [[5.43, 4.195, 2.841], [8.808, 7.267, 6.868]]}}, "run_times": ["melt and quench on the learned potential PET-MAD-S 1.6 (with VASP's single points, to correct its pressure), 6 runs (97 to 102 atoms): 7,476 to 8,159 s each on 4 vCPUs (AMD EPYC).", "r²SCAN+rVV10 relaxation in VASP, 6 runs (97 to 102 atoms): 246 to 448 s each on 16 vCPUs (AMD EPYC, Intel Xeon).", "r²SCAN response to a field in VASP, 4 runs (97 to 102 atoms): 852 to 1,801 s each on 16 vCPUs (AMD EPYC).", "r²SCAN+rVV10 force constants in VASP, 4 runs (97 to 102 atoms): 430 to 929 s each on 16 vCPUs (AMD EPYC, Intel Xeon).", "r²SCAN+rVV10 elastic constants in VASP, 6 runs (97 to 102 atoms): 542 to 1,131 s each on 16 vCPUs (AMD EPYC, Intel Xeon).", "HSE06 levels in VASP, 4 runs (97 to 102 atoms): 117 to 189 s each on 16 vCPUs (AMD EPYC, Intel Xeon).", "r²SCAN optical spectrum in VASP, 4 runs (97 to 102 atoms): 372 to 822 s each on 16 vCPUs (AMD EPYC, Intel Xeon)."]}